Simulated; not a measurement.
{"formula": "SiP2S6", "space_group": "R3", "property": "Pockels effect", "method": {"name": "r²SCAN perturbation theory for χ⁽²⁾, the Raman tensors and the Born charges, and r²SCAN+rVV10 finite displacements for the vibrations at Γ, in a clamped cell at 0 K and at low optical frequency", "program": "The DFT code, with our own scripts for combining those by Veithen, Gonze and Ghosez's formula", "known_error": "In our tests on ten bulk crystals with gaps over 1.5 eV in r²SCAN, a main entry was typically 16% from the measured one and 0.6 to 1.3 times it, but three or four times off against films of AlN and GaN, and other entries were rougher."}, "notes": ["r is in Voigt's notation, with x along a and z along c. Symmetry gives the entries that aren't listed, and all change sign in the inverted crystal.", "Each largest value is over all polarisations of the light and directions of the field. The field's sense, which isn't given, is the one that makes r positive, and its parts' signs follow that.", "A field E changes the refractive index n by −n³rE/2.", "The remaining notes are on the crystal's structure and ground state.", "The gap in r²SCAN+rVV10 is typically 20 to 30% too narrow, by our tests."], "structure": {"cell": {"a": 5.808, "c": 18.972}, "sites": [["Si", "3a", 0, 0, 0], ["P", "3a", 0, 0, 0.276], ["P", "3a", 0, 0, 0.3897], ["S", "9b", 0.0093, 0.3102, 0.0811], ["S", "9b", 0.0088, 0.6999, 0.9186]], "relaxed_in": "r²SCAN+rVV10", "starting_structure": "a calculated one from the Alexandria database"}, "values": {"largest_r_pm_per_V": 1.68, "largest_n3r_pm_per_V": 33.8, "largest_n3r_over_the_permittivity_along_the_field_pm_per_V": 2.77, "of_the_largest_r": {"light_polarised": "at θ = 78° from z and φ = 5° from x", "field": "at θ = 89° from z and φ = −100° from x", "electrons_part_pm_per_V": 1.08, "ions_part_pm_per_V": 0.6, "clamped_permittivity_along_the_field": 12.7, "vibrations_that_give_most": [{"frequency_cm-1": 164, "part_pm_per_V": 0.67, "kinetic_energy": "89% on S"}, {"frequency_cm-1": 307, "part_pm_per_V": -0.43, "kinetic_energy": "58% on S and 38% on Si"}, {"frequency_cm-1": 218, "part_pm_per_V": 0.2, "kinetic_energy": "83% on S and 15% on P"}]}, "of_the_largest_n3r_over_the_permittivity": {"light_polarised": "at θ = 86° from z and φ = 4° from x", "field": "at θ = 50° from z and φ = 83° from x", "refractive_index": 2.737, "r_pm_per_V": 1.28, "electrons_part_pm_per_V": 0.87, "ions_part_pm_per_V": 0.41, "clamped_permittivity_along_the_field": 9.44, "vibrations_that_give_most": [{"frequency_cm-1": 164, "part_pm_per_V": 0.5, "kinetic_energy": "89% on S"}, {"frequency_cm-1": 307, "part_pm_per_V": -0.37, "kinetic_energy": "58% on S and 38% on Si"}]}, "r_pm_per_V": {"r22": 1.6, "r33": 1.34, "r41": 0.34, "r51": -0.09, "r13": -0.04, "r11": 0.02}, "electrons_parts_pm_per_V": {"r22": 1.12, "r33": 1.19, "r41": 0.0, "r51": -0.05, "r13": -0.03, "r11": -0.02}, "ions_parts_pm_per_V": {"r22": 0.48, "r33": 0.15, "r41": 0.34, "r51": -0.04, "r13": -0.01, "r11": 0.04}, "refractive_indices_for_light_polarised": {"across c": 2.742, "along c": 2.107}}, "ground_state": {"method": "r²SCAN+rVV10", "program": "dft", "energy_above_hull_meV_per_atom": 41, "magnetic_order": "none"}, "notes_on_the_results": {"notes": ["The electrons' response keeps r²SCAN's own gap, which is about 2.0 eV on its k-mesh, though a mesh can miss the band edges. The cell is clamped, as above its acoustic resonances, so the part that a piezoelectric strain adds is left out.", "The product n³r is largest for about the same light and field as r."]}, "run_times": {"this_property": ["r²SCAN DFPT Raman tensors and χ⁽²⁾ with their ground state (9 atoms, 4×4×4 k-mesh, further k-points of its own for the field's response): 78 s on 16 vCPUs (Intel Xeon).", "r²SCAN+rVV10 finite-difference Γ-point phonons with their ground state (9 atoms, 98 k-points): 62 s on 16 vCPUs (Intel Xeon).", "r²SCAN DFPT permittivity and Born charges with their ground state (9 atoms, 98 k-points, further k-points of its own for the field's response): 17 s on 16 vCPUs (Intel Xeon).", "Together these used 42 vCPU-minutes."]}}